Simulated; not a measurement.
{"material": "amorphous Al₀.₇Tm₀.₃O₁.₅ on monolayer WSe₂", "family": "amorphous insulators on monolayer channels", "design": {"channel": "WSe2", "host": "Al", "guest": "Tm", "share": 0.3, "nitrogen": 0}, "what": "one periodic stack of amorphous Al₀.₇Tm₀.₃O₁.₅ and monolayer WSe₂, with two interfaces", "formula": "Al38Tm16W12H8O85Se24", "method": "A stack is periodic, with one perfect trigonal prismatic sheet of 12 formula units between the two faces of a film of the insulator. The film was melted and quenched alone by the learned potential PET-MAD, with every mass set to 25 u, and four hydrogens on each face, which extra anions balance (two H₂O in an oxide). Restraints kept it within 21 Å, the anions apart, and each hydrogen on an anion near its face. That potential, with D3's dispersion, laid the sheet on the film and set the stack's height. Then r²SCAN+rVV10 relaxed its atoms for up to about eight steps at Γ, and r²SCAN at one other k-point lined up the sheet and the film's middle by the potentials at their atoms. The insulator's edges are medians over 6 cells of the glass alone, which PET-MAD quenched and r²SCAN relaxed. They are from PBE0 with 1/ε∞ of exact exchange, in one snapshot of PET-MAD's zero-point and 300 K vibrations. The sheet is cut from the 2H crystal, as r²SCAN+rVV10 relaxes that. Its edges are the free sheet's in HSE06, each moved as spin–orbit coupling moves r²SCAN's. The code is our DFT code, but for the crystal, the spin–orbit shifts and the glass's ε∞, which are VASP's.", "check_against_measurements": {"summary": "This method failed its check, against 20 barriers for holes by photoemission on MoS₂ and WS₂ of one or more layers. A change of insulator was 1.31 eV off (root mean square), where 0.5 was allowed and predicting no change gives 1.28. The values were 1.0 eV off, and the worst, one each of TiO₂ and ZnO, 2.5 eV. Three changes of channel on silica were 0.95 eV off, against 0.57. Six conduction edges by internal photoemission were from 0.4 eV too low to 1.4 eV too high. These figures are from before hydrogen was tethered to the anions in the melt. The channel's gap, which the barrier for electrons subtracts, is unchecked, as are the density, the permittivity and the bonds.", "properties": {}}, "known_limit": "Where our DFT code holds a lanthanide's 4f shell in the core, it uses pslibrary's PAW files with an added f projector. That projector was set by agreement with VASP, so a repeat in VASP isn't wholly independent.", "caveats": ["The barriers rest on the dipoles of the film's faces, which the potential and the assumed amount of hydrogen set, and the standard errors leave that out. The potential feels no long-range field, and nothing keeps a film unpolarised. So a stack's barriers are for the film's middle, between faces whose own can differ by 2 eV. An insulator that is grown on a sheet may meet it quite differently, and its screening of the sheet's gap isn't included.", "A stack has a gap if r²SCAN gives it over 0.3 eV at its one k-point. The others are averaged in, and the mean is unsound if they are the majority.", "The learned potential treated Tm as Lu. DFT has Tm with its 4f shell in the core, so the edges leave out any 4f levels.", "By our own rule, a cell is partly crystallised if its cations' strongest Bragg peak is over half a perfect crystal's. Glassy ones have 0.15 to 0.4 of it, and some lie between.", "The hybrid's gaps of these glasses can miss those of real films by about 2 eV either way. Silica's is 9.9 eV against a measured 8.9 (Afanas'ev and Stesmans, 2000).", "The quick quench leaves defects in some films, such as molecules of water, or silicon with under four anions."], "this_stack": {"electron_barrier_ev": 1.803, "hole_barrier_ev": 2.987, "r2scan_gap_at_one_k_point_ev": 2.299}, "mean_of_all_stacks": {"electron_barrier_ev": 1.728, "hole_barrier_ev": 3.062, "percent_with_a_gap": 100.0}, "partly_crystallised": false, "strongest_bragg_peak_of_the_cations": 0.187, "closest_pair_across_without_hydrogen": {"atoms": "Se–O", "angstrom": 3.1}, "hydrogens_on_no_anion": 0, "oxygens_with_two_or_more_hydrogens": 0, "quench_ps": 14.7, "structure_from_learned_potential": {"lattice_angstrom": [[11.424, 0.0, 0.0], [-5.712, 9.894, 0.0], [0.0, 0.0, 25.989]], "sites_fractional": [["W", 0.1472, 0.6561, 0.0631], ["Se", 0.8132, 0.3223, 0.9996], ["Se", 0.8118, 0.3208, 0.1262], ["W", 0.3133, 0.9887, 0.0633], ["Se", 0.9797, 0.656, 0.9999], ["Se", 0.9811, 0.6563, 0.1274], ["W", 0.1463, 0.1551, 0.0634], ["Se", 0.8143, 0.8222, 0.999], ["Se", 0.8133, 0.8226, 0.1277], ["W", 0.3144, 0.4887, 0.0629], ["Se", 0.9801, 0.155, 0.9991], ["Se", 0.9797, 0.1552, 0.1274], ["W", 0.48, 0.8213, 0.0627], ["Se", 0.1467, 0.488, 0.9996], ["Se", 0.1474, 0.489, 0.1266], ["W", 0.4794, 0.3218, 0.0635], ["Se", 0.1465, 0.9885, 0.9993], ["Se", 0.1475, 0.9893, 0.1275], ["W", 0.6473, 0.6569, 0.0634], ["Se", 0.3132, 0.3212, 0.9993], ["Se", 0.3132, 0.3223, 0.1269], ["W", 0.8135, 0.9881, 0.0631], ["Se", 0.4808, 0.6552, 0.9986], ["Se", 0.4798, 0.6554, 0.1271], ["W", 0.6453, 0.1538, 0.0631], ["Se", 0.3134, 0.8225, 0.999], ["Se", 0.3137, 0.8217, 0.1269], ["W", 0.814, 0.49, 0.0637], ["Se", 0.4798, 0.1556, 0.9992], ["Se", 0.4795, 0.155, 0.1273], ["W", 0.9798, 0.8229, 0.0636], ["Se", 0.6482, 0.4899, 0.0004], ["Se", 0.6462, 0.4893, 0.1273], ["W", 0.9801, 0.321, 0.0632], ["Se", 0.6472, 0.9887, 0.9989], ["Se", 0.6457, 0.987, 0.1266], ["Al", 0.2589, 0.9427, 0.4002], ["Al", 0.7916, 0.7375, 0.8342], ["Tm", 0.0663, 0.8261, 0.5056], ["O", 0.4062, 0.0691, 0.431], ["O", 0.5567, 0.9474, 0.4355], ["Tm", 0.3564, 0.4377, 0.7326], ["Tm", 0.7507, 0.6809, 0.5427], ["O", 0.7051, 0.4171, 0.6278], ["O", 0.3334, 0.4751, 0.6467], ["Al", 0.4947, 0.91, 0.3708], ["Al", 0.8018, 0.7959, 0.4254], ["O", 0.6948, 0.4786, 0.383], ["O", 0.9091, 0.398, 0.5688], ["O", 0.0801, 0.7287, 0.2963], ["Al", 0.9958, 0.5729, 0.5642], ["Tm", 0.7952, 0.0213, 0.5004], ["O", 0.1634, 0.6856, 0.5834], ["O", 0.0113, 0.6037, 0.4964], ["O", 0.9534, 0.4488, 0.2333], ["O", 0.6111, 0.536, 0.2923], ["O", 0.1635, 0.0189, 0.4607], ["O", 0.639, 0.2385, 0.7112], ["O", 0.2938, 0.6686, 0.4823], ["O", 0.8965, 0.215, 0.3924], ["Al", 0.0861, 0.6148, 0.8318], ["Al", 0.5866, 0.6799, 0.7815], ["Tm", 0.5087, 0.7223, 0.4469], ["O", 0.0957, 0.4513, 0.4505], ["Tm", 0.0693, 0.5366, 0.7242], ["O", 0.2313, 0.9194, 0.8637], ["Al", 0.7697, 0.3823, 0.684], ["O", 0.3165, 0.2372, 0.5155], ["O", 0.4578, 0.3348, 0.4331], ["O", 0.0298, 0.1534, 0.5022], ["Al", 0.8548, 0.5541, 0.7894], ["O", 0.8429, 0.0181, 0.5841], ["Tm", 0.0351, 0.5256, 0.3126], ["O", 0.4866, 0.5064, 0.7979], ["Al", 0.9727, 0.9833, 0.5994], ["Al", 0.5566, 0.4235, 0.8336], ["O", 0.3585, 0.3293, 0.2444], ["O", 0.006, 0.7091, 0.8086], ["O", 0.2606, 0.6537, 0.2898], ["Al", 0.1662, 0.2245, 0.5446], ["O", 0.375, 0.1139, 0.7198], ["O", 0.2002, 0.8105, 0.445], ["O", 0.4872, 0.3659, 0.8928], ["Al", 0.2074, 0.7727, 0.645], ["Al", 0.914, 0.2957, 0.6179], ["O", 0.5148, 0.203, 0.5048], ["O", 0.5101, 0.4067, 0.6937], ["O", 0.6367, 0.7454, 0.8476], ["O", 0.435, 0.6673, 0.5708], ["O", 0.0473, 0.2633, 0.6169], ["Al", 0.0634, 0.0897, 0.444], ["O", 0.1275, 0.9317, 0.365], ["O", 0.2831, 0.9695, 0.5376], ["O", 0.6901, 0.147, 0.2334], ["Al", 0.6904, 0.6114, 0.3495], ["Al", 0.3401, 0.3761, 0.4082], ["Al", 0.0619, 0.3321, 0.4007], ["O", 0.3539, 0.9435, 0.2477], ["O", 0.9329, 0.8589, 0.8635], ["O", 0.222, 0.6516, 0.7926], ["Al", 0.2611, 0.8122, 0.2893], ["O", 0.7382, 0.1715, 0.618], ["O", 0.2164, 0.2346, 0.6997], ["Tm", 0.4632, 0.7286, 0.6514], ["O", 0.3778, 0.4561, 0.346], ["O", 0.0519, 0.6913, 0.6802], ["O", 0.6165, 0.0546, 0.3352], ["O", 0.6637, 0.2443, 0.4077], ["O", 0.8571, 0.7435, 0.3593], ["Tm", 0.3662, 0.0487, 0.7982], ["O", 0.4928, 0.4403, 0.57], ["O", 0.6727, 0.6456, 0.6273], ["Al", 0.238, 0.4953, 0.4886], ["O", 0.7556, 0.7397, 0.7678], ["O", 0.1178, 0.644, 0.896], ["O", 0.9084, 0.6563, 0.5825], ["Tm", 0.4973, 0.04, 0.6748], ["O", 0.1587, 0.9888, 0.7825], ["Al", 0.3547, 0.7535, 0.7528], ["Al", 0.0733, 0.8764, 0.8327], ["O", 0.4317, 0.7307, 0.3704], ["O", 0.8958, 0.9724, 0.4303], ["Tm", 0.8731, 0.697, 0.6633], ["O", 0.1499, 0.4554, 0.3529], ["O", 0.963, 0.9134, 0.6607], ["O", 0.6797, 0.4664, 0.5068], ["O", 0.4684, 0.6872, 0.7408], ["Al", 0.1321, 0.6345, 0.4465], ["O", 0.9385, 0.8775, 0.5465], ["Tm", 0.5021, 0.1144, 0.2797], ["O", 0.7264, 0.1701, 0.4983], ["Al", 0.4979, 0.3564, 0.5054], ["Tm", 0.8275, 0.5145, 0.446], ["O", 0.8283, 0.3328, 0.3144], ["O", 0.4682, 0.258, 0.33], ["O", 0.8094, 0.5236, 0.7245], ["O", 0.3461, 0.9061, 0.3485], ["O", 0.1617, 0.4191, 0.7209], ["O", 0.642, 0.333, 0.2418], ["O", 0.2265, 0.9413, 0.6465], ["O", 0.5917, 0.9417, 0.5502], ["O", 0.4282, 0.9269, 0.7588], ["O", 0.4706, 0.155, 0.6104], ["Al", 0.017, 0.7655, 0.3526], ["O", 0.6941, 0.7941, 0.4876], ["Al", 0.3314, 0.0988, 0.4878], ["Al", 0.5603, 0.3116, 0.3876], ["O", 0.014, 0.6106, 0.3892], ["O", 0.6386, 0.6913, 0.396], ["Al", 0.1624, 0.3311, 0.6656], ["O", 0.9519, 0.4739, 0.7992], ["O", 0.5062, 0.2771, 0.7959], ["O", 0.3881, 0.8604, 0.6243], ["O", 0.9212, 0.3831, 0.6747], ["O", 0.7355, 0.5516, 0.8344], ["Tm", 0.1536, 0.0294, 0.7033], ["O", 0.2302, 0.4048, 0.544], ["Al", 0.7592, 0.2042, 0.3618], ["Tm", 0.3757, 0.8213, 0.5452], ["O", 0.3714, 0.502, 0.4532], ["O", 0.2756, 0.6965, 0.692], ["Al", 0.7878, 0.3205, 0.2484], ["Al", 0.5816, 0.1166, 0.4584], ["Al", 0.2973, 0.0592, 0.5961], ["Tm", 0.6742, 0.2683, 0.5627], ["O", 0.1585, 0.1054, 0.5926], ["Al", 0.6922, 0.0008, 0.6063], ["Al", 0.5136, 0.2759, 0.7279], ["O", 0.6177, 0.9266, 0.6646], ["Al", 0.3765, 0.4984, 0.5813], ["Al", 0.5825, 0.4665, 0.6317], ["O", 0.8697, 0.7128, 0.4633], ["Al", 0.3201, 0.5812, 0.3363], ["O", 0.1634, 0.2521, 0.4108], ["Al", 0.4528, 0.3934, 0.2992], ["H", 0.9882, 0.4935, 0.2008], ["H", 0.6454, 0.4158, 0.2544], ["H", 0.7184, 0.081, 0.2334], ["H", 0.2675, 0.2557, 0.2435], ["H", 0.1398, 0.5907, 0.9183], ["H", 0.5802, 0.712, 0.8776], ["H", 0.5368, 0.4025, 0.9241], ["H", 0.2306, 0.8595, 0.8902]]}, "structure_after_r2scan": {"lattice_angstrom": [[11.424, 0.0, 0.0], [-5.712, 9.894, 0.0], [0.0, 0.0, 25.989]], "sites_fractional": [["W", 0.1279, 0.6422, 0.0642], ["Se", 0.7934, 0.3081, 0.0004], ["Se", 0.7933, 0.3068, 0.1278], ["W", 0.2945, 0.9749, 0.065], ["Se", 0.9604, 0.642, 0.0003], ["Se", 0.9622, 0.6428, 0.1289], ["W", 0.1273, 0.1414, 0.0643], ["Se", 0.7945, 0.8082, 0.0003], ["Se", 0.7945, 0.8091, 0.1292], ["W", 0.2956, 0.4744, 0.0643], ["Se", 0.9606, 0.1409, 0.9999], ["Se", 0.9607, 0.1414, 0.1288], ["W", 0.4602, 0.8072, 0.0645], ["Se", 0.128, 0.4741, 0.0006], ["Se", 0.1288, 0.4747, 0.1281], ["W", 0.4602, 0.3073, 0.065], ["Se", 0.1275, 0.9743, 0.0003], ["Se", 0.1279, 0.9755, 0.1291], ["W", 0.6278, 0.6429, 0.0651], ["Se", 0.2945, 0.3073, 0.0], ["Se", 0.2934, 0.3076, 0.1286], ["W", 0.7942, 0.9748, 0.0644], ["Se", 0.4618, 0.6415, 0.0], ["Se", 0.4603, 0.6411, 0.1292], ["W", 0.6259, 0.1404, 0.0646], ["Se", 0.2947, 0.8092, 0.0003], ["Se", 0.294, 0.8075, 0.129], ["W", 0.7953, 0.4757, 0.065], ["Se", 0.4602, 0.1414, 0.0003], ["Se", 0.4604, 0.1409, 0.1296], ["W", 0.9608, 0.8085, 0.0648], ["Se", 0.6291, 0.4763, 0.0021], ["Se", 0.6273, 0.4754, 0.1293], ["W", 0.9605, 0.3071, 0.0643], ["Se", 0.627, 0.9744, 0.0002], ["Se", 0.6264, 0.9733, 0.1286], ["Al", 0.2604, 0.949, 0.3994], ["Al", 0.7993, 0.7422, 0.8337], ["Tm", 0.0694, 0.8269, 0.5056], ["O", 0.4111, 0.0746, 0.4292], ["O", 0.5541, 0.9482, 0.4374], ["Tm", 0.3617, 0.4431, 0.7327], ["Tm", 0.7536, 0.6816, 0.5415], ["O", 0.7145, 0.4269, 0.6284], ["O", 0.3422, 0.4794, 0.6456], ["Al", 0.4942, 0.9129, 0.372], ["Al", 0.8063, 0.7976, 0.4248], ["O", 0.6957, 0.4808, 0.3829], ["O", 0.916, 0.4037, 0.5686], ["O", 0.0827, 0.7308, 0.2949], ["Al", 0.0029, 0.5781, 0.5632], ["Tm", 0.8018, 0.0237, 0.501], ["O", 0.1713, 0.6936, 0.5809], ["O", 0.0165, 0.6071, 0.4951], ["O", 0.9443, 0.4536, 0.2324], ["O", 0.6134, 0.5382, 0.2917], ["O", 0.1692, 0.0214, 0.4588], ["O", 0.6439, 0.2429, 0.7104], ["O", 0.2974, 0.6724, 0.4811], ["O", 0.8999, 0.2163, 0.3933], ["Al", 0.0955, 0.6179, 0.8319], ["Al", 0.5951, 0.6859, 0.7808], ["Tm", 0.5129, 0.7248, 0.4465], ["O", 0.0999, 0.4546, 0.4497], ["Tm", 0.0754, 0.5428, 0.7237], ["O", 0.2392, 0.9209, 0.8632], ["Al", 0.7767, 0.3856, 0.6838], ["O", 0.3206, 0.2379, 0.5163], ["O", 0.4618, 0.3379, 0.4339], ["O", 0.036, 0.1564, 0.5015], ["Al", 0.8626, 0.5549, 0.7907], ["O", 0.8531, 0.0269, 0.5854], ["Tm", 0.0379, 0.5276, 0.311], ["O", 0.4956, 0.5129, 0.7974], ["Al", 0.9779, 0.9842, 0.5989], ["Al", 0.5632, 0.4288, 0.8333], ["O", 0.3573, 0.3318, 0.2454], ["O", 0.0144, 0.7115, 0.8082], ["O", 0.2633, 0.6557, 0.2896], ["Al", 0.1701, 0.2277, 0.5449], ["O", 0.3812, 0.1195, 0.7201], ["O", 0.2021, 0.8132, 0.4427], ["O", 0.4873, 0.3705, 0.8916], ["Al", 0.216, 0.7776, 0.6432], ["Al", 0.9217, 0.3005, 0.617], ["O", 0.5187, 0.2037, 0.5044], ["O", 0.5162, 0.4122, 0.6937], ["O", 0.6449, 0.7514, 0.847], ["O", 0.4403, 0.6706, 0.5683], ["O", 0.057, 0.2712, 0.6156], ["Al", 0.0682, 0.0924, 0.4433], ["O", 0.1306, 0.9359, 0.3628], ["O", 0.2881, 0.9732, 0.5369], ["O", 0.6894, 0.1444, 0.2359], ["Al", 0.6932, 0.6139, 0.3489], ["Al", 0.3445, 0.3794, 0.4085], ["Al", 0.0656, 0.3341, 0.4003], ["O", 0.355, 0.9432, 0.2457], ["O", 0.9412, 0.8627, 0.8628], ["O", 0.2309, 0.6569, 0.792], ["Al", 0.2629, 0.8134, 0.288], ["O", 0.7448, 0.1779, 0.6177], ["O", 0.2226, 0.2396, 0.6994], ["Tm", 0.473, 0.7341, 0.6498], ["O", 0.3823, 0.4606, 0.3466], ["O", 0.0586, 0.6939, 0.6768], ["O", 0.6187, 0.0567, 0.3371], ["O", 0.6698, 0.2501, 0.4082], ["O", 0.8605, 0.745, 0.3586], ["Tm", 0.3746, 0.0533, 0.7981], ["O", 0.4986, 0.4437, 0.5692], ["O", 0.676, 0.6496, 0.6266], ["Al", 0.2414, 0.4994, 0.4883], ["O", 0.7635, 0.7431, 0.7673], ["O", 0.1266, 0.647, 0.8963], ["O", 0.9157, 0.663, 0.58], ["Tm", 0.5012, 0.0439, 0.674], ["O", 0.1667, 0.9918, 0.7822], ["Al", 0.3623, 0.7576, 0.7515], ["Al", 0.0812, 0.8789, 0.8323], ["O", 0.4329, 0.7343, 0.3707], ["O", 0.9011, 0.9742, 0.4297], ["Tm", 0.8773, 0.6967, 0.6626], ["O", 0.1524, 0.4566, 0.3521], ["O", 0.9704, 0.9126, 0.6595], ["O", 0.6847, 0.4649, 0.5074], ["O", 0.4762, 0.6915, 0.7399], ["Al", 0.1367, 0.6377, 0.4449], ["O", 0.9401, 0.8819, 0.5448], ["Tm", 0.499, 0.1117, 0.2809], ["O", 0.7313, 0.1736, 0.4981], ["Al", 0.5017, 0.3578, 0.5056], ["Tm", 0.8317, 0.5134, 0.445], ["O", 0.8323, 0.3328, 0.3149], ["O", 0.469, 0.2606, 0.3308], ["O", 0.8207, 0.5266, 0.7254], ["O", 0.3497, 0.9125, 0.3466], ["O", 0.1693, 0.4264, 0.7192], ["O", 0.6378, 0.3295, 0.2429], ["O", 0.2395, 0.9481, 0.6463], ["O", 0.6023, 0.9448, 0.5514], ["O", 0.4339, 0.9313, 0.7566], ["O", 0.4774, 0.1632, 0.6098], ["Al", 0.0209, 0.7688, 0.3513], ["O", 0.6995, 0.7969, 0.4867], ["Al", 0.3359, 0.1019, 0.4868], ["Al", 0.5624, 0.3131, 0.388], ["O", 0.0166, 0.6116, 0.3877], ["O", 0.6425, 0.6951, 0.3951], ["Al", 0.1703, 0.3368, 0.6648], ["O", 0.961, 0.4765, 0.8002], ["O", 0.5141, 0.283, 0.7956], ["O", 0.3963, 0.8641, 0.6225], ["O", 0.9277, 0.3862, 0.6742], ["O", 0.7429, 0.5554, 0.8348], ["Tm", 0.1615, 0.0343, 0.7027], ["O", 0.2359, 0.4081, 0.5432], ["Al", 0.7629, 0.2059, 0.3627], ["Tm", 0.3849, 0.8289, 0.5432], ["O", 0.3754, 0.505, 0.4534], ["O", 0.2831, 0.7017, 0.6908], ["Al", 0.7843, 0.3191, 0.25], ["Al", 0.5864, 0.1206, 0.4584], ["Al", 0.3042, 0.0651, 0.595], ["Tm", 0.6809, 0.2748, 0.5619], ["O", 0.163, 0.1073, 0.5927], ["Al", 0.7018, 0.0079, 0.6073], ["Al", 0.5199, 0.2813, 0.7276], ["O", 0.6243, 0.9331, 0.665], ["Al", 0.3826, 0.5026, 0.58], ["Al", 0.587, 0.4704, 0.6314], ["O", 0.8718, 0.7123, 0.4628], ["Al", 0.3226, 0.584, 0.3362], ["O", 0.168, 0.2551, 0.4104], ["Al", 0.455, 0.3965, 0.2995], ["H", 0.9635, 0.511, 0.2027], ["H", 0.6426, 0.4142, 0.2537], ["H", 0.7179, 0.0801, 0.2431], ["H", 0.2655, 0.2597, 0.247], ["H", 0.1394, 0.5878, 0.9189], ["H", 0.5876, 0.7187, 0.8768], ["H", 0.5345, 0.4021, 0.9236], ["H", 0.2383, 0.8604, 0.8895]]}, "definitions": "The barrier for holes is the channel's valence edge less the insulator's, and that for electrons is the insulator's conduction edge less the channel's. By our own rule, the glass's valence edge passes over one filled level for every 20 anions, which in oxides usually puts it 0.2 to 0.7 eV under the highest, and with nitrogen can put it further. Its conduction edge passes over up to as many empty levels that are spread over fewer than ten atoms.", "run_times": ["r²SCAN and HSE06 on the channel in our DFT code, 2 runs (3 to 12 atoms): 24 to 45 s each on 16 vCPUs (AMD EPYC, Intel Xeon).", "melt, quench and vibrations of the glass with PET-MAD, 6 runs (115 atoms): 1,409 to 2,331 s each on 4 vCPUs (AMD EPYC, Intel Xeon).", "r²SCAN relaxation of the glass in our DFT code, 6 runs (115 atoms): 147 to 387 s each on 16 vCPUs (AMD EPYC).", "levels of the glass in our DFT code, once with HSE06 and twice with dielectric-dependent PBE0, 6 runs (115 atoms): 240 to 818 s each on 16 vCPUs (AMD EPYC, Intel Xeon).", "melt and quench of the film with PET-MAD, 16 runs (147 atoms): 2,008 to 3,224 s each on 4 vCPUs (AMD EPYC).", "relaxation of the sheet on the film with PET-MAD and D3, 16 runs (183 atoms): 405 to 736 s each on 4 vCPUs (AMD EPYC, Intel Xeon).", "r²SCAN+rVV10 relaxation of the stack in our DFT code, 16 runs (183 atoms): 72 to 157 s each on 16 vCPUs (AMD EPYC)."]}